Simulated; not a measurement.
{"formula": "Mg3TiPt4", "space_group": "P4/mmm", "property": "relaxed structure and formation energy", "method": {"name": "r²SCAN", "program": "our DFT code", "known_error": "On alloys and other crystals with few anions or none in our tests, it missed measured formation enthalpies by 0.05 eV per atom and volumes by 1.5% on average. Its competing phases and elements may have used one too. Put on one zero, their energies agreed within 0.13 meV per atom in nine of ten, but about one magnetic run in fifty ended in another state."}, "notes": ["A learned potential took the relaxation's first steps, and DFT finished it. No distortion of lower symmetry was looked for, except any that an order of spins or orbitals brings, so the crystal may be unstable against one.", "The values with spin–orbit coupling rest on a further run, with no atom moved and the spins started along c. All the others leave it out. In our tests on six compounds, our DFT code and VASP differed by 0.01 eV per atom on average in the coupling's effect on the formation energy.", "The hull is built from a list of measured and predicted phases of these elements, in the same method. Most of those were relaxed by a learned potential and then loosely by DFT, which in a few left the potential's cell as it was.", "In our tests the cohesive energies of 22 transition metals missed by 0.4 eV per atom on average, and a compound carries its elements' errors in proportion.", "The states at the Fermi level are averaged over about 0.1 eV.", "A label such as Mg1 counts that element's sites, in the structure's order.", "The formation energy is relative to hcp Mg, ω-Ti (lower in r²SCAN than its usual form) and fcc Pt.", "r²SCAN can give a metal moments that are too large, or that the real one lacks, and can choose the wrong order."], "caution": "Some of these results are doubtful; see the notes after them.", "values": {"formation_energy_eV_per_atom": -0.931, "energy_above_hull_meV_per_atom": 10, "cohesive_energy_eV_per_atom": 5.0, "band_gap_eV": 0.0, "states_at_fermi_level_per_eV_per_atom": 0.4, "unenhanced_sommerfeld_coefficient_mJ_per_K2_per_mol_of_atoms": 0.93, "density_g_per_cm3": 12.07, "volume_Å3_per_atom": 15.49, "magnetic_order": "ferromagnetic", "kind_of_order_is_decided_in_this_method": false, "net_moment_μB_per_formula_unit": 0.71, "formation_energy_with_spin_orbit_eV_per_atom": -0.9, "band_gap_with_spin_orbit_eV": 0.0, "states_at_fermi_level_with_spin_orbit_per_eV_per_atom": 0.42, "dimensions_of_bonding": 3, "is_polar": false, "nearest_neighbours_Å": {"Mg–Pt": 2.72, "Ti–Pt": 2.72}, "neighbours": {"Mg1": "8 Pt at 2.73 Å and 4 Mg at 2.94 Å [cuboctahedron]", "Mg2": "8 Pt (4 at 2.72 and 4 at 2.80 Å) and 4 Mg at 2.94 Å [cuboctahedron]", "Ti": "8 Pt at 2.72 Å and 4 Ti at 2.94 Å [cuboctahedron]", "Pt1": "8 Mg (4 at 2.72 and 4 at 2.73 Å) and 4 Pt at 2.94 Å [cuboctahedron]", "Pt2": "4 Ti at 2.72 Å, 4 Mg at 2.80 Å and 4 Pt at 2.94 Å [cuboctahedron]"}, "shortest_distances_of_other_pairs_Å": {"Mg–Ti": 3.63}, "lowest_mixture_of_other_formulas": [{"formula": "MgPt", "space_group": "P4/mmm", "share_of_atoms": 0.5, "formation_energy_eV_per_atom": -0.912, "structure_is_by_analogy": true}, {"formula": "MgTiPt2", "space_group": "P4/mmm", "share_of_atoms": 0.5, "formation_energy_eV_per_atom": -0.97, "structure_is_from": "Alexandria"}], "energy_above_that_mixture_meV_per_atom": 10}, "structure": {"cell": {"a": 2.944, "c": 14.304}, "sites": [["Mg", "1a", 0, 0, 0], ["Mg", "2g", 0, 0, 0.2461], ["Ti", "1b", 0, 0, 0.5], ["Pt", "2h", 0.5, 0.5, 0.1236], ["Pt", "2h", 0.5, 0.5, 0.3774]], "relaxed_in": "r²SCAN", "before_relaxation": {"source": "a calculated one from the Alexandria database", "space_group": "P4/mmm", "cell": {"a": 2.971, "c": 14.389}, "sites": [["Mg", "1a", 0, 0, 0], ["Mg", "2g", 0, 0, 0.2478], ["Ti", "1b", 0, 0, 0.5], ["Pt", "2h", 0.5, 0.5, 0.1246], ["Pt", "2h", 0.5, 0.5, 0.3791]]}}, "notes_on_the_results": {"notes": ["Another structure of this formula, one built by analogy with a form of Mg₃HfPt₄, in space group Pmma, lies 5 meV per atom below the crystal, which counts as a tie, and has nearly the same volume.", "The relaxed crystal is itself among the listed phases, one from Alexandria.", "The magnetic order is undecided, since the lowest states are too close to rank with confidence."]}, "run_times": {"relaxation_and_ground_state": ["The learned potential PET-MAD, first guess at the structure, which DFT may not use (8 atoms): 13 s on 4 vCPUs (AMD EPYC).", "Our DFT code, r²SCAN single point, 8 runs: from 7 s (8 atoms, 288 k-points, light settings) to 31 s (8 atoms, 864 k-points, spin-polarised) on 4 vCPUs (AMD EPYC), summing to 2.4 min.", "Our DFT code, r²SCAN single point, 2 runs (spin-polarised): 22 s (16 atoms, 392 k-points) and 27 s (32 atoms, 72 k-points, light settings) on 16 vCPUs (AMD EPYC).", "Our DFT code, r²SCAN relaxation (8 atoms, 288 k-points, spin-polarised, 7 steps): 19 s on 16 vCPUs (AMD EPYC).", "Our DFT code, r²SCAN single point, 2 runs (16 atoms, 144 k-points, spin-polarised, light settings): 43 to 47 s each on 4 vCPUs (AMD EPYC).", "Our DFT code, r²SCAN single point, 4 runs (spin-polarised, light settings): from 18 s (16 atoms, 144 k-points) to 46 s (32 atoms, 108 k-points) on 16 vCPUs (AMD EPYC), summing to 2.0 min.", "Our DFT code, r²SCAN single point with band energies (8 atoms, 784 k-points, bands at 198 k-points, spin-polarised): 18 s on 16 vCPUs (AMD EPYC).", "Our DFT code, r²SCAN single point with density of states (8 atoms, 162 k-points, 1,296-point k-mesh for the density of states, spin-polarised): 12 s on 16 vCPUs (AMD EPYC).", "Our DFT code, r²SCAN+SOC single point with density of states (8 atoms, 162 k-points, 1,296-point k-mesh for the density of states): 75 s on 16 vCPUs (AMD EPYC).", "Together these used 95 vCPU-minutes."]}}